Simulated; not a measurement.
{"formula": "K3Nd2ErO6", "space_group": "C2/m", "property": "effective masses", "method": {"name": "r²SCAN without spin–orbit coupling or phonons, as the bare bands' conductivity masses, averaged over each edge's carriers at 300 K", "program": "Our DFT code and BoltzTraP2 26.3.1"}, "notes": ["A carrier's mass is the harmonic mean over directions.", "The distance to the next band is the least at one k-point, among the states within 0.1 eV of the edge.", "Real 4f levels, which are left out, can lie within the gap, and then take the place of a band edge.", "Coordinates of k are in the reciprocal axes of the conventional cell.", "The remaining notes are on the crystal's structure and ground state.", "Nd and Er are calculated as trivalent, with their 4f electrons held in the core, so those moments and levels are left out. Their PAW files are pslibrary's, regenerated with an added f projector that was set by agreement with VASP.", "The gap in r²SCAN is usually too narrow, but the 4f levels that are left out, above all Pr's and Tb's, can really lie inside a wide gap, and make the real one narrower still."], "caution": "Some of these results are doubtful; see the notes after them.", "values": {"electron_mass_mₑ": 0.72, "electron_masses_by_direction_mₑ": {"at 5° from [101]": 0.68, "along b": 0.72, "at 9° from [10−1]": 0.77}, "electron_density_of_states_mass_mₑ": 1.4, "effective_density_of_conduction_states_at_300_K_per_cm3": 4e+19, "conduction_bottom_at": "zone-boundary point k = (0, 1, 0)", "distance_to_the_next_conduction_band_eV": 0.65, "hole_mass_mₑ": 3.6, "hole_masses_by_direction_mₑ": {"at 5° from a": 2.5, "along b": 2.9, "at 5° from the normal to the ab plane": 11}, "hole_density_of_states_mass_mₑ": 6.8, "effective_density_of_valence_states_at_300_K_per_cm3": 4.4e+20, "valence_top_at": "Γ", "distance_to_the_next_valence_band_eV": 0.0}, "structure": {"cell": {"a": 6.153, "b": 10.66, "c": 6.552, "beta": 108.22}, "sites": [["K", "2a", 0, 0, 0], ["K", "4g", 0, 0.3361, 0], ["Nd", "4h", 0, 0.1668, 0.5], ["Er", "2d", 0, 0.5, 0.5], ["O", "4i", 0.2438, 0, 0.6895], ["O", "8j", 0.2229, 0.3404, 0.6902]], "relaxed_in": "r²SCAN", "starting_structure": "a calculated one from the Alexandria database"}, "ground_state": {"method": "r²SCAN", "program": "our DFT code", "energy_above_hull_meV_per_atom": 9, "magnetic_order_without_4f_moments": "none"}, "notes_on_the_results": {"notes": ["Two bands meet at the valence top, to within 5 meV."], "on_the_method": {"known_error": "We have no test on bands as narrow as its holes', whose masses depend strongly on the functional, and whose real carriers often hop as small polarons."}}, "run_times": {"this_property": ["Our DFT code, r²SCAN single point with band energies, 5 runs (12 atoms, 45 k-points): from 7 s (bands at 88 k-points) to 19 s (bands at 320 k-points) on 16 vCPUs (Intel Xeon), summing to 62 s.", "BoltzTraP2, band interpolation and Boltzmann transport (12 atoms, 8 bands, 592 irreducible k-points): 7 s on 4 vCPUs (AMD EPYC).", "Together these used 17 vCPU-minutes."]}}